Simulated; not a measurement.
{"formula": "CuB2O4", "space_group": "I-42d", "property": "infrared spectrum", "method": {"name": "r²SCAN, from the harmonic vibrations at Γ and the Born charges, with those charges from Berry phases, and with the electronic permittivity in HSE06", "program": "dft", "known_error": "In our tests of r²SCAN on 200 measured infrared and Raman lines of 41 crystals, half of the frequencies were within 1.6% and nine in ten within 7%, soft ones worst, but no intensity was compared with a measurement; none of those tests was on a magnet."}, "notes": ["In our tests HSE06's electronic permittivity was 5% below the measured one in MnO, and 7 to 25% below PBEsol+U's in four oxides.", "By symmetry, the optical modes are 13A1 + 14B1, seen in Raman spectra alone; 17B2 + 31E, seen in both Raman and infrared spectra; and 17A2, seen in neither.", "Only a few kinds of bond are examined in naming a mode's motion, so it may also stretch others.", "The magnetic order has less symmetry than the atoms, and the modes are averaged over its domains, so any splitting that it causes is left out.", "The lines are at their harmonic, transverse frequencies. Stability away from Γ wasn't calculated. Intensities are areas, averaged over directions and for a mole of the formula as it's written. A relative one has the largest as 100, and is null where symmetry forbids the line. Brackets give the direction of the field that is absorbed. Only the main shares of the kinetic energy are given.", "The remaining notes are on the crystal's structure and ground state.", "r²SCAN can choose the wrong magnetic order, or give one to a crystal that really has none."], "caution": "Some of these results are doubtful; see the notes after them.", "values": {"infrared_active_lines": 48, "strongest_line_cm-1": 987, "its_intensity_km_per_mol": 1100, "total_intensity_km_per_mol": 5961, "highest_polar_longitudinal_frequency_cm-1": 1223, "lines": [{"frequency_cm-1": 110, "symmetry": "B2 (∥ c)", "relative_intensity": 0, "raman_active": true, "kinetic_energy": "Cu 73%, O 23%"}, {"frequency_cm-1": 131, "symmetry": "A2", "relative_intensity": null, "raman_active": false, "kinetic_energy": "Cu 88%"}, {"frequency_cm-1": 144, "symmetry": "E (⊥ c)", "relative_intensity": 0, "raman_active": true, "kinetic_energy": "Cu 88%"}, {"frequency_cm-1": 147, "symmetry": "B1", "relative_intensity": null, "raman_active": true, "kinetic_energy": "Cu 99%"}, {"frequency_cm-1": 150, "symmetry": "B2 (∥ c)", "relative_intensity": 0, "raman_active": true, "kinetic_energy": "Cu 92%"}, {"frequency_cm-1": 190, "symmetry": "E (⊥ c)", "relative_intensity": 0, "raman_active": true, "kinetic_energy": "Cu 72%, O 21%"}, {"frequency_cm-1": 203, "symmetry": "A2", "relative_intensity": null, "raman_active": false, "kinetic_energy": "O 53%, Cu 39%"}, {"frequency_cm-1": 210, "symmetry": "A2", "relative_intensity": null, "raman_active": false, "kinetic_energy": "Cu 55%, O 36%"}, {"frequency_cm-1": 211, "symmetry": "B2 (∥ c)", "relative_intensity": 2, "raman_active": true, "kinetic_energy": "O 58%, Cu 30%"}, {"frequency_cm-1": 211, "symmetry": "E (⊥ c)", "relative_intensity": 0, "raman_active": true, "kinetic_energy": "Cu 77%, O 20%"}, {"frequency_cm-1": 219, "symmetry": "E (⊥ c)", "relative_intensity": 0, "raman_active": true, "kinetic_energy": "Cu 86%"}, {"frequency_cm-1": 248, "symmetry": "A1", "relative_intensity": null, "raman_active": true, "kinetic_energy": "Cu 83%"}, {"frequency_cm-1": 257, "symmetry": "B1", "relative_intensity": null, "raman_active": true, "kinetic_energy": "Cu 79%, O 16%"}, {"frequency_cm-1": 259, "symmetry": "B2 (∥ c)", "relative_intensity": 0, "raman_active": true, "kinetic_energy": "O 86%"}, {"frequency_cm-1": 262, "symmetry": "E (⊥ c)", "relative_intensity": 0, "raman_active": true, "kinetic_energy": "O 69%, Cu 23%"}, {"frequency_cm-1": 272, "symmetry": "A2", "relative_intensity": null, "raman_active": false, "kinetic_energy": "O 88%"}, {"frequency_cm-1": 279, "symmetry": "B2 (∥ c)", "relative_intensity": 4, "raman_active": true, "kinetic_energy": "O 64%, Cu 32%"}, {"frequency_cm-1": 279, "symmetry": "E (⊥ c)", "relative_intensity": 1, "raman_active": true, "kinetic_energy": "O 70%, Cu 16%"}, {"frequency_cm-1": 302, "symmetry": "E (⊥ c)", "relative_intensity": 8, "raman_active": true, "kinetic_energy": "O 58%, Cu 35%"}, {"frequency_cm-1": 309, "symmetry": "A2", "relative_intensity": null, "raman_active": false, "kinetic_energy": "O 85%"}, {"frequency_cm-1": 316, "symmetry": "B2 (∥ c)", "relative_intensity": 3, "raman_active": true, "kinetic_energy": "O 69%, Cu 19%"}, {"frequency_cm-1": 332, "symmetry": "A1", "relative_intensity": null, "raman_active": true, "kinetic_energy": "O 73%, B 23%"}, {"frequency_cm-1": 356, "symmetry": "B1", "relative_intensity": null, "raman_active": true, "kinetic_energy": "O 85%"}, {"frequency_cm-1": 357, "symmetry": "E (⊥ c)", "relative_intensity": 0, "raman_active": true, "kinetic_energy": "O 87%"}, {"frequency_cm-1": 372, "symmetry": "A2", "relative_intensity": null, "raman_active": false, "kinetic_energy": "O 86%"}, {"frequency_cm-1": 383, "symmetry": "B1", "relative_intensity": null, "raman_active": true, "kinetic_energy": "O 84%"}, {"frequency_cm-1": 388, "symmetry": "E (⊥ c)", "relative_intensity": 5, "raman_active": true, "kinetic_energy": "O 78%, Cu 18%"}, {"frequency_cm-1": 398, "symmetry": "A1", "relative_intensity": null, "raman_active": true, "kinetic_energy": "O 89%"}, {"frequency_cm-1": 421, "symmetry": "E (⊥ c)", "relative_intensity": 0, "raman_active": true, "kinetic_energy": "O 82%"}, {"frequency_cm-1": 422, "symmetry": "B2 (∥ c)", "relative_intensity": 0, "raman_active": true, "kinetic_energy": "O 91%"}, {"frequency_cm-1": 439, "symmetry": "E (⊥ c)", "relative_intensity": 0, "raman_active": true, "kinetic_energy": "O 78%, B 17%"}, {"frequency_cm-1": 466, "symmetry": "A1", "relative_intensity": null, "raman_active": true, "kinetic_energy": "O 92%"}, {"frequency_cm-1": 475, "symmetry": "E (⊥ c)", "relative_intensity": 0, "raman_active": true, "kinetic_energy": "O 82%"}, {"frequency_cm-1": 484, "symmetry": "B2 (∥ c)", "relative_intensity": 0, "raman_active": true, "kinetic_energy": "O 89%"}, {"frequency_cm-1": 498, "symmetry": "E (⊥ c)", "relative_intensity": 0, "raman_active": true, "kinetic_energy": "O 81%"}, {"frequency_cm-1": 507, "symmetry": "A2", "relative_intensity": null, "raman_active": false, "kinetic_energy": "O 70%, B 30%"}, {"frequency_cm-1": 515, "symmetry": "A2", "relative_intensity": null, "raman_active": false, "kinetic_energy": "O 90%"}, {"frequency_cm-1": 527, "symmetry": "B1", "relative_intensity": null, "raman_active": true, "kinetic_energy": "O 78%, B 21%"}, {"frequency_cm-1": 556, "symmetry": "A2", "relative_intensity": null, "raman_active": false, "kinetic_energy": "O 58%, B 42%"}, {"frequency_cm-1": 558, "symmetry": "E (⊥ c)", "relative_intensity": 0, "raman_active": true, "kinetic_energy": "O 72%, B 27%"}, {"frequency_cm-1": 568, "symmetry": "E (⊥ c)", "relative_intensity": 0, "raman_active": true, "kinetic_energy": "O 68%, B 31%"}, {"frequency_cm-1": 586, "symmetry": "B2 (∥ c)", "relative_intensity": 0, "raman_active": true, "kinetic_energy": "O 64%, B 36%"}, {"frequency_cm-1": 592, "symmetry": "A1", "relative_intensity": null, "raman_active": true, "kinetic_energy": "O 79%, B 16%"}, {"frequency_cm-1": 596, "symmetry": "B1", "relative_intensity": null, "raman_active": true, "kinetic_energy": "O 83%, B 16%"}, {"frequency_cm-1": 601, "symmetry": "A2", "relative_intensity": null, "raman_active": false, "kinetic_energy": "O 78%, B 18%"}, {"frequency_cm-1": 617, "symmetry": "B1", "relative_intensity": null, "raman_active": true, "kinetic_energy": "O 88%"}, {"frequency_cm-1": 619, "symmetry": "E (⊥ c)", "relative_intensity": 2, "raman_active": true, "kinetic_energy": "O 80%, B 17%"}, {"frequency_cm-1": 631, "symmetry": "A2", "relative_intensity": null, "raman_active": false, "kinetic_energy": "O 57%, B 43%"}, {"frequency_cm-1": 673, "symmetry": "E (⊥ c)", "relative_intensity": 0, "raman_active": true, "kinetic_energy": "O 78%, B 21%"}, {"frequency_cm-1": 688, "symmetry": "B1", "relative_intensity": null, "raman_active": true, "kinetic_energy": "O 83%, B 16%"}, {"frequency_cm-1": 692, "symmetry": "B2 (∥ c)", "relative_intensity": 8, "raman_active": true, "kinetic_energy": "O 54%, B 45%"}, {"frequency_cm-1": 696, "symmetry": "A1", "relative_intensity": null, "raman_active": true, "kinetic_energy": "O 86%"}, {"frequency_cm-1": 718, "symmetry": "A1", "relative_intensity": null, "raman_active": true, "kinetic_energy": "O 87%"}, {"frequency_cm-1": 723, "symmetry": "E (⊥ c)", "relative_intensity": 2, "raman_active": true, "kinetic_energy": "O 77%, B 22%"}, {"frequency_cm-1": 739, "symmetry": "B2 (∥ c)", "relative_intensity": 0, "raman_active": true, "kinetic_energy": "O 70%, B 30%"}, {"frequency_cm-1": 776, "symmetry": "E (⊥ c)", "relative_intensity": 0, "raman_active": true, "kinetic_energy": "O 73%, B 27%"}, {"frequency_cm-1": 778, "symmetry": "A1", "relative_intensity": null, "raman_active": true, "kinetic_energy": "O 92%"}, {"frequency_cm-1": 788, "symmetry": "E (⊥ c)", "relative_intensity": 0, "raman_active": true, "kinetic_energy": "O 88%"}, {"frequency_cm-1": 795, "symmetry": "B1", "relative_intensity": null, "raman_active": true, "kinetic_energy": "O 84%"}, {"frequency_cm-1": 853, "symmetry": "B1", "relative_intensity": null, "raman_active": true, "kinetic_energy": "O 79%, B 20%"}, {"frequency_cm-1": 862, "symmetry": "B2 (∥ c)", "relative_intensity": 6, "raman_active": true, "kinetic_energy": "O 63%, B 37%", "motion": "stretches B–O"}, {"frequency_cm-1": 866, "symmetry": "E (⊥ c)", "relative_intensity": 37, "raman_active": true, "kinetic_energy": "O 61%, B 39%", "motion": "stretches B–O"}, {"frequency_cm-1": 875, "symmetry": "A2", "relative_intensity": null, "raman_active": false, "kinetic_energy": "O 52%, B 48%", "motion": "stretches B–O"}, {"frequency_cm-1": 882, "symmetry": "E (⊥ c)", "relative_intensity": 28, "raman_active": true, "kinetic_energy": "O 52%, B 48%", "motion": "stretches B–O"}, {"frequency_cm-1": 887, "symmetry": "B2 (∥ c)", "relative_intensity": 2, "raman_active": true, "kinetic_energy": "O 58%, B 42%", "motion": "stretches B–O"}, {"frequency_cm-1": 893, "symmetry": "A2", "relative_intensity": null, "raman_active": false, "kinetic_energy": "O 57%, B 43%", "motion": "stretches B–O"}, {"frequency_cm-1": 898, "symmetry": "A1", "relative_intensity": null, "raman_active": true, "kinetic_energy": "O 63%, B 37%", "motion": "stretches B–O"}, {"frequency_cm-1": 906, "symmetry": "A1", "relative_intensity": null, "raman_active": true, "kinetic_energy": "O 70%, B 30%", "motion": "stretches B–O"}, {"frequency_cm-1": 906, "symmetry": "E (⊥ c)", "relative_intensity": 72, "raman_active": true, "kinetic_energy": "O 58%, B 42%", "motion": "stretches B–O"}, {"frequency_cm-1": 908, "symmetry": "E (⊥ c)", "relative_intensity": 4, "raman_active": true, "kinetic_energy": "O 81%, B 19%", "motion": "stretches B–O"}, {"frequency_cm-1": 910, "symmetry": "B2 (∥ c)", "relative_intensity": 9, "raman_active": true, "kinetic_energy": "O 52%, B 48%", "motion": "stretches B–O"}, {"frequency_cm-1": 918, "symmetry": "A2", "relative_intensity": null, "raman_active": false, "kinetic_energy": "O 85%", "motion": "stretches B–O"}, {"frequency_cm-1": 928, "symmetry": "E (⊥ c)", "relative_intensity": 83, "raman_active": true, "kinetic_energy": "O 55%, B 45%", "motion": "stretches B–O"}, {"frequency_cm-1": 958, "symmetry": "B2 (∥ c)", "relative_intensity": 39, "raman_active": true, "kinetic_energy": "B 62%, O 38%", "motion": "stretches B–O"}, {"frequency_cm-1": 964, "symmetry": "A2", "relative_intensity": null, "raman_active": false, "kinetic_energy": "B 57%, O 43%", "motion": "stretches B–O"}, {"frequency_cm-1": 972, "symmetry": "E (⊥ c)", "relative_intensity": 33, "raman_active": true, "kinetic_energy": "B 87%", "motion": "stretches B–O"}, {"frequency_cm-1": 987, "symmetry": "B2 (∥ c)", "relative_intensity": 100, "raman_active": true, "kinetic_energy": "B 79%, O 21%", "motion": "stretches B–O"}, {"frequency_cm-1": 995, "symmetry": "E (⊥ c)", "relative_intensity": 0, "raman_active": true, "kinetic_energy": "B 71%, O 29%", "motion": "stretches B–O"}, {"frequency_cm-1": 1010, "symmetry": "A1", "relative_intensity": null, "raman_active": true, "kinetic_energy": "B 87%", "motion": "stretches B–O"}, {"frequency_cm-1": 1017, "symmetry": "B1", "relative_intensity": null, "raman_active": true, "kinetic_energy": "B 75%, O 25%", "motion": "stretches B–O"}, {"frequency_cm-1": 1017, "symmetry": "E (⊥ c)", "relative_intensity": 27, "raman_active": true, "kinetic_energy": "B 74%, O 26%", "motion": "stretches B–O"}, {"frequency_cm-1": 1027, "symmetry": "B1", "relative_intensity": null, "raman_active": true, "kinetic_energy": "B 62%, O 38%", "motion": "stretches B–O"}, {"frequency_cm-1": 1049, "symmetry": "A2", "relative_intensity": null, "raman_active": false, "kinetic_energy": "B 82%, O 18%", "motion": "stretches B–O"}, {"frequency_cm-1": 1060, "symmetry": "B2 (∥ c)", "relative_intensity": 0, "raman_active": true, "kinetic_energy": "O 53%, B 47%", "motion": "stretches B–O"}, {"frequency_cm-1": 1072, "symmetry": "B1", "relative_intensity": null, "raman_active": true, "kinetic_energy": "B 65%, O 34%", "motion": "stretches B–O"}, {"frequency_cm-1": 1073, "symmetry": "E (⊥ c)", "relative_intensity": 2, "raman_active": true, "kinetic_energy": "B 63%, O 37%", "motion": "stretches B–O"}, {"frequency_cm-1": 1099, "symmetry": "A1", "relative_intensity": null, "raman_active": true, "kinetic_energy": "B 74%, O 26%", "motion": "stretches B–O"}, {"frequency_cm-1": 1117, "symmetry": "E (⊥ c)", "relative_intensity": 54, "raman_active": true, "kinetic_energy": "B 63%, O 36%", "motion": "stretches B–O"}, {"frequency_cm-1": 1122, "symmetry": "A1", "relative_intensity": null, "raman_active": true, "kinetic_energy": "B 82%, O 18%", "motion": "stretches B–O"}, {"frequency_cm-1": 1143, "symmetry": "A2", "relative_intensity": null, "raman_active": false, "kinetic_energy": "B 65%, O 35%", "motion": "stretches B–O"}, {"frequency_cm-1": 1163, "symmetry": "E (⊥ c)", "relative_intensity": 1, "raman_active": true, "kinetic_energy": "B 71%, O 29%", "motion": "stretches B–O"}, {"frequency_cm-1": 1197, "symmetry": "B1", "relative_intensity": null, "raman_active": true, "kinetic_energy": "B 79%, O 21%", "motion": "stretches B–O"}]}, "structure": {"cell": {"a": 11.483, "c": 5.626}, "sites": [["Cu", "4a", 0, 0, 0], ["Cu", "8d", 0.4182, 0.25, 0.125], ["B", "8d", 0.9995, 0.25, 0.125], ["B", "16e", 0.1477, 0.6851, 0.4473], ["O", "8d", 0.2528, 0.25, 0.125], ["O", "8d", 0.5837, 0.25, 0.125], ["O", "16e", 0.0697, 0.6588, 0.2448], ["O", "16e", 0.074, 0.1879, 0.2979]], "relaxed_in": "r²SCAN", "starting_structure": "a measured one from the Crystallography Open Database"}, "ground_state": {"method": "r²SCAN", "program": "dft", "energy_above_hull_meV_per_atom": 0, "magnetic_order": "ferrimagnetic", "kind_of_order_is_decided_in_this_method": false}, "notes_on_the_results": {"notes": ["The second strongest line, at 928 cm⁻¹, is 83% as strong as the strongest, so a small error could make them change places.", "The Born charges, as means over directions and each element's atoms, are 1.91 for Cu, 2.48 for B and −1.72 for O. A line's dipole needn't follow from the mean Born charges, since their principal values run from 0.91 to 2.43 for Cu and from −2.45 to −0.80 for O.", "The remaining notes are on the crystal's structure and ground state.", "The magnetic order is undecided, since the lowest states are too close to rank with confidence.", "The gap depends on the order: in r²SCAN and on the same k-points, another state, with opposed spins and no net moment, has a gap that is 0.13 eV wider.", "Without a U, the gap in r²SCAN of a compound with moments on an open d shell can be several times too narrow."]}, "run_times": {"this_property": ["r²SCAN finite-difference Γ-point phonons with their ground state (42 atoms, 81 k-points, spin-polarised): 58 min on 16 vCPUs (AMD EPYC).", "r²SCAN single point with Berry-phase polarisation, 65 runs (42 atoms, 7×7×7 k-mesh, spin-polarised): 5.8 to 28 min each on 16 vCPUs, summing to 17 h.", "HSE06 single point (42 atoms, 24 k-points, spin-polarised): 1.9 min on 16 vCPUs (AMD EPYC).", "HSE06 DFPT permittivity and Born charges with their ground state (42 atoms, 24 k-points, spin-polarised): 48 min on 32 vCPUs (Intel Xeon).", "Together these used 321 vCPU-hours."]}}